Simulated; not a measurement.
{"formula": "CaAgRuF6", "space_group": "P4_2nm", "property": "Mössbauer parameters", "of": {"nucleus": "99Ru"}, "method": {"name": "r²SCAN", "program": "dft", "known_error": "In our tests its isomer shifts missed 11 measured ones by 0.06 mm/s on average, of a range of 1.9."}, "notes": ["The parameters are for atoms at rest. Velocities are for the γ ray of 89.4 keV. The coupling is eQVzz, for the excited level's tabulated quadrupole moment Q of +231 mb (Stone, IAEA, INDC(NDS)-0833, 2021).", "The hyperfine field rests on the calculated magnetic order, leaves out its orbital and dipolar parts, which can be as large, and isn't given as a value. In our tests on two oxides, with parallel spins, it was 0.9 and 2.9 times the measured one.", "The isomer shift is against Ru metal, from the density at the nucleus by a straight line that is fitted to the measured shifts of 11 sites. Four of those are complex ions, which we calculated in salts of our own choice. We haven't compared this nucleus's calculated couplings with measured ones.", "The gradients are those of the magnetic state, whose order, uneven filling of the orbitals or slight distortion can give a site a gradient or an asymmetry that the structure's symmetry forbids.", "The gradient at Ru depends on how its open d shell is filled, which spin–orbit coupling, left out here, can change. In our tests on four salts of Fe with nearly degenerate d orbitals, the splittings were mostly 1.6 to 3 times too large.", "The remaining notes are on the crystal's structure and ground state.", "r²SCAN can choose the wrong magnetic order, or give one to a crystal that really has none."], "caution": "The crystal's structure or ground state is in some doubt; see the notes after the results.", "values": {"sites": {"Ru": {"isomer_shift_mm_per_s": -0.78, "quadrupole_coupling_mm_per_s": -1.41, "Vzz_1e21_V_per_m2": -18.3, "asymmetry": 0.06, "Vzz_axis": "along c", "contact_hyperfine_field_T": null}}}, "structure": {"cell": {"a": 5.111, "c": 10.389}, "sites": [["Ag", "2a", 0, 0, 0], ["Ca", "2a", 0, 0, 0.3299], ["Ru", "2a", 0, 0, 0.6651], ["F", "4c", 0.1764, 0.1764, 0.5142], ["F", "4c", 0.1905, 0.1905, 0.8071], ["F", "4c", 0.2252, 0.2252, 0.1734]], "relaxed_in": "r²SCAN", "starting_structure": "a calculated one from the Alexandria database"}, "ground_state": {"method": "r²SCAN", "program": "dft", "energy_above_hull_meV_per_atom": 70, "magnetic_order": "ferromagnetic", "kind_of_order_is_decided_in_this_method": false}, "notes_on_the_results": {"notes": ["At Ru the calculation gives a contact hyperfine field of −23.8 T, counted as positive along the crystal's net spin moment.", "By Löwdin's projections, Ru's d orbitals hold 6.21 electrons, and dxy + dx²−y² − (dxz + dyz)/2 − dz² is −0.47, with z along the axis of Vzz. These counts move charge from anions to cations, so they compare only between sites with like neighbours, and to about 0.03 electron. A positive imbalance makes Vzz more positive, but uneven p orbitals, which aren't counted, often outweigh it.", "The remaining notes are on the crystal's structure and ground state.", "The magnetic order is undecided, since the lowest states are too close to rank with confidence.", "Without a U, the gap in r²SCAN of a compound with moments on an open d shell can be several times too narrow.", "The ground state leaves out spin–orbit coupling, which is strong on Ru, and can change or remove the moments, and with them the order and any gap."]}, "run_times": {"this_property": ["r²SCAN single point with electric field gradients (18 atoms, 150 k-points, spin-polarised): 77 s on 4 vCPUs (AMD EPYC).", "r²SCAN single point (18 atoms, 150 k-points, spin-polarised): 97 s on 4 vCPUs (AMD EPYC).", "Together these used 12 vCPU-minutes."]}}